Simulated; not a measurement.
{"material": "amorphous SiO₂/largely crystalline HfO₂ with an oxide layer of 50% Pr and 50% Ti, at 3.6×10¹⁴ cations/cm²", "family": "thinner and thicker dipole layers between amorphous silica and largely crystalline hafnia", "design": {"dopant": "Pr", "codopant": "Ti", "share": 50, "cations": 4}, "added_cations_1e14_per_cm2": {"Pr": 1.81, "Ti": 1.81}, "method": "Learned potentials made this structure. NEP89 quenched the two films, and PET-MAD relaxed them, and then, with every mass set to 25 u, melted the middle of the stack at 5000 K, held it at 3200 K for 4.5 ps, cooled it to 1400 K in 9 ps and then to 100 K, and relaxed it. r²SCAN in our DFT code at 500 eV (PAW, Γ point, dipole correction) then relaxed it for up to 12 steps, towards 0.12 eV/Å. Atoms tagged 0 stayed where the potentials put them, and those tagged 2 moved as one body. The undoped stacks' and crystalline oxides' values were calculated beforehand in our DFT code, with the same PAW files. A threshold shift is the vacuum step of a blank, which is the same stack with a layer of HfO₂, less this stack's. The learned potential is poor for open 4f shells, so it melted La in place of Pr, and only the DFT relaxation tells the two apart. There Pr is trivalent, with its 4f electrons held in the core, so their levels are left out of the gap. The blank's layer has as many cations as this one. What HSE06 adds to the blank is taken from a blank with eight. No cell was tested for whether bonds still join the silica to the hafnia.", "check_against_measurements": "At this dose the method failed its check. With La, Al and Y, mean shifts from the blank were 0.165 V off, where predicting no shift gives 0.166, though the three came out in the measured order. From the stack with no layer, which wasn't the check's zero, they were 0.05 V off. The measured values were interpolated or scaled from other doses, and the other elements and quantities are unchecked at this one. No measured shift was compared for Pr. Measured with Ti alone, in other stacks: about +0.25 V for 1 nm of its oxide (Maeng et al., Applied Physics Letters 96, 082905, 2010).", "limits": "There is no silicon channel, gate metal or fixed charge, and the layer was put at the interface by hand. The potentials have no explicit long-range electrostatics. PET-MAD's energies favour large dipoles more than r²SCAN's do, so it probably exaggerates differences between layers. The slab's free faces can set its gap. The melt's height is fixed by an assumed volume for each oxide, which the added thickness mostly repeats.", "note": "This is one small glass. Its step scatters from glass to glass by 0.6 to 1.2 V, depending on the layer, so only the mean of many is a prediction. A state's shares are as our DFT code divides it among the atoms, and another division would give other shares.", "caution": "Some of these results are doubtful; see the notes after them.", "zero_of_the_shifts": "The blank only adds HfO₂ to HfO₂, which should shift nothing, yet its vacuum step lies 0.21 ± 0.05 V from that of the stack with no layer, for an unknown cause. So the zero of these shifts is unsure by about that much, and those from the blank were mostly more negative than the measured ones.", "threshold_shift_of_all_cells_V": {"mean": -0.266, "standard_error": 0.067, "cells": 128, "mean_from_the_stack_with_no_layer": -0.053}, "r2SCAN": {"vacuum_step_hafnia_less_silica_eV": 0.607, "slab_gap_eV": 3.345, "highest_filled_state_shares": {"Si": 0.0, "O": 0.95, "Hf": 0.04, "Ti": 0.0, "Pr": 0.0}, "lowest_empty_state_shares": {"Si": 0.35, "O": 0.61, "Hf": 0.0, "Ti": 0.02, "Pr": 0.01}, "threshold_shift_V": -1.273, "largest_force_left_eV_per_angstrom": 0.063, "dopants": {"Pr": {"effective_coordination_number": 4.73, "oxygen_bond_angstrom": 2.367, "share_of_its_oxygens_on_Si": 0.64, "share_of_its_oxygens_on_Hf": 0.55}, "Ti": {"effective_coordination_number": 4.64, "oxygen_bond_angstrom": 1.884, "share_of_its_oxygens_on_Si": 0.4, "share_of_its_oxygens_on_Hf": 0.6}}, "Si_O_Si_bridges": 43, "oxygens_on_one_Si": 9, "O_O_bonds": 0}, "structure_from_the_learned_potentials": {"cell_angstrom": [10.5, 10.5, 28.0], "elements": "Si O Si O O O O O O Si O O Si O O O Si O O O Si O O O Si O O O O O Si O Si Si Si Si Si Si O O O O O Si Si O O O Si O O Si O Si Si O O Si O Si O O O O Si O O O O O Si O O O O Hf O O O O Hf O O Hf O Hf Hf O O O O O Hf O Hf O Hf O Hf Hf Hf O Hf O Hf O Hf O Hf O O Hf O O Hf O Hf O O O O O O Hf Hf Hf Hf O O O O Hf O O O O O O O O O Hf O O Ti Ti O O O Pr O O O Pr O", "tags": "11010110011110111000000011111010111100011100100100101001100110111001000112222112122212121111211211121212221122211211221112111221122222221111221211111111111", "positions_angstrom": [[8.577, 5.471, 11.608], [8.906, 1.786, 12.944], [9.562, 9.841, 6.587], [0.427, 8.358, 12.004], [8.583, 8.67, 5.979], [9.967, 4.652, 11.29], [0.858, 2.57, 12.356], [3.155, 3.699, 8.142], [9.185, 4.072, 5.882], [3.448, 5.622, 11.56], [2.447, 9.223, 13.39], [9.697, 0.096, 11.189], [7.742, 7.791, 9.766], [2.905, 9.26, 7.875], [1.061, 9.47, 9.728], [5.924, 3.289, 10.207], [2.496, 9.929, 9.286], [1.441, 1.63, 7.578], [7.373, 2.01, 6.062], [2.531, 6.176, 7.592], [7.741, 3.559, 6.513], [5.068, 5.57, 7.872], [2.299, 7.861, 5.652], [6.284, 1.317, 8.333], [10.419, 1.945, 13.604], [1.259, 3.107, 9.886], [9.209, 8.424, 9.928], [4.797, 4.854, 11.97], [7.081, 0.054, 12.064], [8.574, 0.166, 7.604], [6.284, 9.136, 12.007], [7.752, 3.458, 8.169], [3.735, 8.239, 13.419], [6.987, 2.489, 9.274], [5.969, 3.762, 11.791], [8.396, 0.933, 11.652], [7.122, 0.737, 7.077], [2.515, 6.272, 5.974], [0.587, 4.054, 7.598], [0.675, 0.53, 13.858], [5.658, 2.602, 12.85], [3.477, 5.784, 9.941], [2.121, 0.061, 5.674], [1.067, 1.28, 6.009], [8.194, 7.742, 13.774], [4.037, 5.784, 5.498], [10.129, 0.573, 5.674], [3.357, 0.301, 10.207], [3.575, 5.255, 8.426], [0.416, 9.106, 7.099], [7.443, 4.417, 12.103], [7.108, 8.424, 6.678], [8.872, 6.416, 12.926], [5.492, 5.781, 6.312], [1.964, 9.177, 6.549], [6.521, 8.542, 10.519], [4.728, 9.248, 12.447], [1.657, 3.068, 8.314], [7.347, 8.009, 8.238], [0.877, 3.819, 11.313], [7.952, 6.273, 10.341], [6.373, 9.893, 6.519], [3.428, 6.977, 12.41], [2.092, 4.756, 11.833], [10.338, 9.175, 10.781], [0.985, 2.749, 5.3], [1.237, 5.369, 5.426], [8.027, 1.862, 10.361], [6.233, 7.219, 6.046], [6.572, 4.59, 5.985], [0.334, 4.105, 5.997], [6.817, 7.998, 12.992], [7.389, 4.199, 18.457], [2.359, 8.126, 20.88], [0.596, 3.192, 22.695], [4.108, 7.012, 21.166], [5.854, 5.605, 20.681], [0.658, 9.421, 18.74], [4.114, 1.509, 18.88], [7.612, 0.385, 22.632], [5.879, 0.045, 18.452], [4.104, 3.196, 22.693], [0.602, 0.383, 22.638], [4.102, 1.761, 21.168], [9.431, 3.847, 17.103], [0.608, 7.009, 21.173], [9.388, 5.3, 18.613], [7.6, 3.195, 22.691], [9.404, 1.316, 17.099], [9.333, 8.986, 17.055], [2.367, 9.17, 16.918], [4.185, 4.187, 18.534], [9.35, 4.345, 22.268], [7.592, 1.446, 19.048], [5.78, 5.459, 18.618], [2.346, 0.349, 20.683], [9.367, 10.416, 18.575], [2.387, 6.66, 17.042], [7.78, 2.551, 17.328], [2.35, 4.344, 22.268], [2.338, 5.39, 18.556], [5.852, 2.876, 20.873], [0.677, 7.958, 17.198], [4.1, 5.636, 22.634], [0.598, 1.758, 21.166], [4.114, 8.444, 22.695], [7.571, 7.916, 17.226], [0.602, 6.718, 19.001], [5.853, 4.346, 22.262], [7.608, 8.445, 22.693], [5.858, 8.129, 20.871], [4.113, 7.991, 16.977], [0.614, 1.458, 19.05], [9.351, 5.605, 20.687], [0.582, 2.651, 17.43], [4.457, 3.281, 15.823], [9.361, 9.597, 22.264], [9.361, 8.126, 20.879], [9.523, 6.404, 16.981], [0.615, 7.94, 15.086], [7.569, 9.419, 18.778], [0.613, 8.442, 22.7], [5.945, 9.116, 16.89], [5.688, 2.143, 14.891], [2.415, 0.01, 18.502], [7.603, 1.761, 21.162], [5.861, 9.594, 22.263], [7.642, 6.725, 18.975], [4.39, 0.767, 14.424], [5.855, 0.352, 20.681], [7.599, 5.637, 22.64], [7.608, 7.012, 21.167], [4.104, 0.385, 22.636], [2.349, 2.873, 20.883], [9.356, 0.352, 20.676], [2.344, 5.6, 20.685], [7.868, 7.156, 15.217], [2.286, 1.445, 17.038], [4.078, 6.732, 19.025], [4.183, 7.89, 14.9], [0.602, 5.634, 22.645], [2.359, 9.594, 22.268], [6.131, 1.378, 16.844], [9.35, 2.879, 20.874], [3.66, 2.779, 17.36], [0.491, 9.079, 13.778], [9.084, 9.063, 13.712], [4.164, 9.436, 18.623], [5.811, 6.583, 17.024], [9.02, 4.913, 15.098], [2.19, 3.902, 17.083], [0.588, 4.162, 18.902], [7.384, 3.267, 15.42], [3.121, 0.853, 12.753], [10.458, 2.975, 14.821]]}, "structure_after_r2SCAN": {"cell_angstrom": [10.5, 10.5, 28.0], "elements": "Si O Si O O O O O O Si O O Si O O O Si O O O Si O O O Si O O O O O Si O Si Si Si Si Si Si O O O O O Si Si O O O Si O O Si O Si Si O O Si O Si O O O O Si O O O O O Si O O O O Hf O O O O Hf O O Hf O Hf Hf O O O O O Hf O Hf O Hf O Hf Hf Hf O Hf O Hf O Hf O Hf O O Hf O O Hf O Hf O O O O O O Hf Hf Hf Hf O O O O Hf O O O O O O O O O Hf O O Ti Ti O O O Pr O O O Pr O", "tags": "11010110011110111000000011111010111100011100100100101001100110111001000112222112122212121111211211121212221122211211221112111221122222221111221211111111111", "positions_angstrom": [[8.556, 5.374, 11.514], [8.986, 1.734, 12.903], [9.562, 9.841, 6.587], [0.522, 8.323, 11.852], [8.583, 8.67, 5.979], [9.897, 4.472, 11.222], [0.93, 2.468, 12.287], [3.155, 3.699, 8.142], [9.185, 4.072, 5.882], [3.386, 5.557, 11.54], [2.514, 9.129, 13.347], [9.596, 0.011, 11.098], [7.844, 7.758, 9.729], [2.905, 9.26, 7.875], [1.067, 9.654, 9.679], [5.872, 3.326, 10.106], [2.547, 9.961, 9.283], [1.441, 1.63, 7.578], [7.373, 2.01, 6.062], [2.531, 6.176, 7.592], [7.741, 3.559, 6.513], [5.068, 5.57, 7.872], [2.299, 7.861, 5.652], [6.284, 1.317, 8.333], [10.516, 1.814, 13.532], [1.261, 3.048, 9.864], [9.35, 8.32, 9.773], [4.686, 4.724, 11.964], [7.08, 0.047, 12.149], [8.574, 0.166, 7.604], [6.346, 9.099, 12.015], [7.752, 3.458, 8.169], [3.799, 8.145, 13.337], [6.971, 2.492, 9.266], [5.905, 3.708, 11.713], [8.374, 0.903, 11.645], [7.122, 0.737, 7.077], [2.515, 6.272, 5.974], [0.587, 4.054, 7.598], [0.757, 0.396, 13.72], [5.667, 2.463, 12.673], [3.462, 5.757, 9.93], [2.121, 0.061, 5.674], [1.067, 1.28, 6.009], [8.271, 7.617, 13.678], [4.037, 5.784, 5.498], [10.129, 0.573, 5.674], [3.457, 0.283, 10.204], [3.575, 5.255, 8.426], [0.416, 9.106, 7.099], [7.363, 4.4, 12.017], [7.108, 8.424, 6.678], [8.93, 6.318, 12.793], [5.492, 5.781, 6.312], [1.964, 9.177, 6.549], [6.714, 8.581, 10.526], [4.759, 9.133, 12.319], [1.657, 3.068, 8.314], [7.347, 8.009, 8.238], [0.855, 3.738, 11.282], [7.997, 6.216, 10.242], [6.373, 9.893, 6.519], [3.401, 6.924, 12.33], [1.988, 4.766, 11.784], [10.367, 9.162, 10.686], [0.985, 2.749, 5.3], [1.237, 5.369, 5.426], [7.968, 1.862, 10.383], [6.233, 7.219, 6.046], [6.572, 4.59, 5.985], [0.334, 4.105, 5.997], [6.861, 7.934, 12.976], [7.481, 3.952, 18.232], [2.473, 7.856, 20.642], [0.71, 2.923, 22.458], [4.222, 6.743, 20.929], [5.967, 5.336, 20.443], [0.76, 9.161, 18.534], [4.215, 1.261, 18.636], [7.726, 0.116, 22.394], [5.97, -0.173, 18.241], [4.218, 2.927, 22.456], [0.716, 0.114, 22.4], [4.215, 1.492, 20.931], [9.516, 3.604, 16.916], [0.722, 6.74, 20.936], [9.511, 5.048, 18.398], [7.713, 2.926, 22.453], [9.505, 1.066, 16.841], [9.439, 8.733, 16.849], [2.456, 8.93, 16.706], [4.314, 3.939, 18.266], [9.464, 4.076, 22.031], [7.709, 1.198, 18.807], [5.896, 5.208, 18.391], [2.46, 0.08, 20.446], [9.482, 10.182, 18.342], [2.487, 6.411, 16.821], [7.895, 2.316, 17.113], [2.463, 4.075, 22.031], [2.455, 5.122, 18.32], [5.965, 2.607, 20.636], [0.78, 7.702, 17.018], [4.214, 5.367, 22.397], [0.711, 1.489, 20.929], [4.228, 8.175, 22.457], [7.643, 7.714, 17.065], [0.713, 6.456, 18.774], [5.966, 4.077, 22.025], [7.721, 8.176, 22.455], [5.972, 7.86, 20.634], [4.209, 7.756, 16.84], [0.723, 1.196, 18.785], [9.464, 5.336, 20.45], [0.69, 2.42, 17.165], [4.514, 3.061, 15.532], [9.474, 9.328, 22.026], [9.475, 7.857, 20.642], [9.695, 6.135, 16.752], [0.692, 7.673, 14.867], [7.671, 9.189, 18.573], [0.726, 8.172, 22.463], [6.04, 8.913, 16.697], [5.817, 1.942, 14.701], [2.499, -0.222, 18.27], [7.717, 1.492, 20.925], [5.974, 9.325, 22.026], [7.766, 6.471, 18.747], [4.586, 0.513, 14.279], [5.969, 0.083, 20.443], [7.712, 5.368, 22.403], [7.721, 6.743, 20.93], [4.218, 0.116, 22.399], [2.463, 2.604, 20.646], [9.47, 0.082, 20.439], [2.458, 5.331, 20.447], [7.979, 6.95, 15.083], [2.397, 1.2, 16.777], [4.186, 6.482, 18.782], [4.302, 7.72, 14.762], [0.716, 5.364, 22.408], [2.473, 9.325, 22.031], [6.212, 1.187, 16.63], [9.464, 2.61, 20.637], [3.775, 2.528, 17.104], [0.572, 8.91, 13.672], [9.164, 8.934, 13.599], [4.256, 9.197, 18.426], [5.928, 6.364, 16.817], [9.106, 4.744, 14.953], [2.313, 3.656, 16.839], [0.714, 3.905, 18.655], [7.494, 3.09, 15.212], [3.161, 0.721, 12.703], [10.636, 2.816, 14.762]]}, "notes_on_the_results": {"known_limit": "Where our DFT code holds a lanthanide's 4f shell in the core, it uses pslibrary's PAW files with an added f projector. That projector was set by agreement with VASP, so a repeat in VASP isn't wholly independent. "}, "run_times": ["melt and quench of 2 cells with the learned potential PET-MAD, 64 runs (155 atoms): 2,982 to 7,378 s each on 4 vCPUs (AMD EPYC, Intel Xeon).", "r²SCAN relaxation in our DFT code, 128 runs (155 atoms): 131 to 1,157 s each on 16 vCPUs (AMD EPYC, Intel Xeon).", "HSE06 single point in our DFT code, 4 runs (155 atoms): 582 to 663 s each on 16 vCPUs (AMD EPYC)."]}